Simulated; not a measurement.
{"formula": "SrCaSi", "space_group": "Pnma", "property": "phonon spectrum", "method": {"name": "harmonic phonons by finite displacements in r²SCAN", "program": "The DFT code for the forces and phonopy 4.13 for the interpolation, with our own scripts for the force constants and sums", "known_error": "In our tests of r²SCAN on insulators without moments, the highest optical frequency at Γ, without any longitudinal shift, was typically 1.3% from the measured one (91 crystals) and the entropy at 298 K 1.2% (62), with nine in ten within about 6 and 4%, but one soft polar mode was 30% too low."}, "notes": ["The force constants are from frozen waves at 9 distinct wavevectors, on a superlattice that is at least 18 Å across.", "The LO–TO splitting is from Born charges and ε∞ found by perturbation theory with r²SCAN.", "The optical frequencies at Γ are without the shift of the longitudinal modes.", "The sums over the modes are given whether or not the crystal survives to each temperature, and leave out anharmonicity and thermal expansion.", "An instability between the calculated wavevectors could be missed, as could a weak one to a uniform strain.", "The Debye temperature is that of a Debye spectrum with the same mean frequency, and can lie far from the usual one, which rests on the sound waves.", "The dispersion's lines are in the reciprocal axes of the conventional cell, and run from Γ up to the wave that doubles the primitive cell. A point with * is interpolated, which is least sure for the lowest branches, and can make a real mode imaginary. At ζ = 0 the longitudinal modes have their shift for that direction.", "Wavevectors q are in the reciprocal axes of the conventional cell."], "values": {"has_imaginary_modes": false, "highest_frequency_cm-1": 277, "optical_frequencies_at_gamma_cm-1": [73, 76, 78, 81, 88, 91, 91, 93, 115, 120, 120, 125, 130, 140, 143, 161, 162, 163, 177, 182, 192, 193, 193, 201, 217, 219, 221, 222, 223, 227, 229, 244, 246], "highest_longitudinal_frequency_at_gamma_cm-1": 277, "frequencies_at_zone_boundary_cm-1": {"q = (1/2, 0, 0)": [50, 50, 61, 61, 78, 78, 84, 84, 88, 88, 97, 97, 117, 117, 126, 126, 133, 133, 155, 155, 162, 162, 191, 191, 201, 201, 220, 220, 223, 223, 224, 224, 237, 237, 253, 253], "q = (0, 0, 1/2)": [50, 50, 51, 51, 73, 73, 88, 88, 94, 94, 94, 94, 119, 119, 134, 134, 154, 154, 155, 155, 164, 164, 177, 177, 199, 199, 210, 210, 220, 220, 223, 223, 234, 234, 270, 270], "q = (0, 1/2, 1/2)": [63, 63, 63, 63, 75, 75, 86, 86, 96, 96, 102, 102, 124, 124, 140, 140, 162, 162, 163, 163, 182, 182, 187, 187, 192, 192, 205, 205, 223, 223, 224, 224, 237, 237, 240, 240], "q = (0, 1/2, 0)": [63, 63, 71, 71, 81, 81, 84, 84, 88, 88, 90, 90, 139, 139, 141, 141, 165, 165, 165, 165, 170, 170, 194, 194, 195, 195, 203, 203, 220, 220, 228, 228, 229, 229, 247, 247], "q = (1/2, 1/2, 1/2)": [64, 64, 64, 64, 84, 84, 84, 84, 92, 92, 92, 92, 133, 133, 133, 133, 152, 152, 152, 152, 186, 186, 186, 186, 205, 205, 205, 205, 225, 225, 225, 225, 237, 237, 237, 237], "q = (1/2, 1/2, 0)": [64, 64, 64, 64, 82, 82, 82, 82, 90, 90, 90, 90, 133, 133, 133, 133, 158, 158, 158, 158, 188, 188, 188, 188, 199, 199, 199, 199, 226, 226, 226, 226, 239, 239, 239, 239], "q = (1/2, 0, 1/2)": [67, 67, 67, 67, 68, 68, 77, 77, 95, 95, 99, 99, 121, 121, 124, 124, 152, 152, 154, 154, 160, 160, 172, 172, 193, 193, 214, 214, 220, 220, 223, 223, 252, 252, 258, 258]}, "dispersion_cm-1": {"(ζ, 0, 0)": {"ζ = 0": [0, 0, 0, 75, 76, 78, 81, 88, 91, 91, 93, 115, 120, 120, 130, 133, 140, 143, 161, 162, 163, 177, 183, 192, 193, 201, 217, 219, 221, 222, 223, 227, 229, 237, 244, 262], "ζ = 1/4*": [27, 34, 47, 68, 74, 80, 82, 83, 88, 90, 91, 116, 117, 119, 128, 134, 136, 141, 149, 159, 165, 166, 189, 192, 198, 198, 219, 221, 222, 222, 223, 228, 234, 237, 245, 260], "ζ = 1/2": [50, 50, 61, 61, 78, 78, 84, 84, 88, 88, 97, 97, 117, 117, 126, 126, 133, 133, 155, 155, 162, 162, 191, 191, 201, 201, 220, 220, 223, 223, 224, 224, 237, 237, 253, 253]}, "(0, ζ, 0)": {"ζ = 0": [0, 0, 0, 73, 76, 78, 81, 88, 91, 91, 93, 115, 120, 125, 130, 140, 141, 143, 161, 162, 163, 177, 182, 192, 193, 193, 201, 217, 219, 222, 223, 227, 229, 244, 246, 274], "ζ = 1/4*": [51, 51, 68, 71, 74, 75, 79, 81, 82, 91, 101, 103, 124, 126, 132, 146, 150, 154, 166, 171, 172, 178, 185, 189, 191, 196, 198, 209, 221, 222, 222, 227, 232, 239, 243, 266], "ζ = 1/2": [63, 63, 71, 71, 81, 81, 84, 84, 88, 88, 90, 90, 139, 139, 141, 141, 165, 165, 165, 165, 170, 170, 194, 194, 195, 195, 203, 203, 220, 220, 228, 228, 229, 229, 247, 247]}, "(0, 0, ζ)": {"ζ = 0": [0, 0, 0, 73, 76, 78, 81, 90, 91, 91, 93, 115, 120, 120, 125, 130, 143, 151, 161, 162, 163, 177, 182, 192, 193, 193, 206, 217, 219, 221, 222, 223, 229, 244, 246, 277], "ζ = 1/4*": [26, 27, 41, 68, 70, 76, 84, 90, 92, 93, 93, 107, 119, 120, 129, 136, 147, 150, 157, 159, 164, 168, 177, 188, 197, 200, 205, 214, 219, 221, 223, 223, 232, 235, 259, 275], "ζ = 1/2": [50, 50, 51, 51, 73, 73, 88, 88, 94, 94, 94, 94, 119, 119, 134, 134, 154, 154, 155, 155, 164, 164, 177, 177, 199, 199, 210, 210, 220, 220, 223, 223, 234, 234, 270, 270]}}, "density_of_states": {"bin_width_cm-1": 20, "percent_of_modes": [0, 1, 3, 13, 15, 2, 10, 9, 8, 11, 6, 15, 5, 2]}, "mean_frequency_cm-1": 152, "mean_frequency_by_element_cm-1": {"Sr": 93, "Ca": 166, "Si": 197}, "debye_temperature_of_the_mean_frequency_K": 292, "widest_gap_cm-1": 0, "zero_point_energy_meV_per_atom": 28.3, "vibrational_free_energy_meV_per_atom": {"50 K": 28, "100 K": 23, "200 K": 2, "298 K": -30, "600 K": -171, "1000 K": -419}, "vibrational_entropy_J_per_K_mol_atoms": {"50 K": 4.1, "100 K": 12.8, "200 K": 26.7, "298 K": 35.9, "600 K": 52.8, "1000 K": 65.5}, "isochoric_heat_capacity_J_per_K_mol_atoms": {"50 K": 8.2, "100 K": 16.8, "200 K": 22.3, "298 K": 23.7, "600 K": 24.6, "1000 K": 24.8}, "isochoric_specific_heat_at_298_K_J_per_g_K": 0.456, "mean_on_site_force_constant_N_per_m": {"Sr": 51, "Ca": 71, "Si": 68}, "rms_displacement_along_one_axis_at_298_K_Å": {"Sr": 0.118, "Ca": 0.107, "Si": 0.104}, "rms_displacement_along_one_axis_at_0_K_Å": {"Sr": 0.049, "Ca": 0.054, "Si": 0.058}, "rms_displacement_by_axis_at_298_K_Å": {"Sr": {"a": 0.113, "b": 0.125, "c": 0.116}, "Ca": {"a": 0.114, "b": 0.101, "c": 0.107}, "Si": {"a": 0.107, "b": 0.102, "c": 0.104}}}, "structure": {"cell": {"a": 8.098, "b": 4.933, "c": 9.097}, "sites": [["Sr", "4c", 0.0222, 0.25, 0.1794], ["Ca", "4c", 0.1475, 0.25, 0.5744], ["Si", "4c", 0.2681, 0.25, 0.895]], "relaxed_in": "r²SCAN", "starting_structure": "a measured one from the Crystallography Open Database"}, "ground_state": {"method": "r²SCAN", "program": "dft", "energy_above_hull_meV_per_atom": 0, "magnetic_order": "none"}, "notes_on_the_results": {"notes": ["The zone's boundary is listed only where a wave doubles the cell. The softest mode there has 67% of its kinetic energy on Sr, 21% on Ca and 13% on Si, and moves the atoms mostly along c. Sr moves furthest.", "The spectrum has no gap wider than 6 cm⁻¹.", "The remaining notes are on the crystal's structure and ground state.", "At its size, the gap in r²SCAN is typically 20 to 40% too narrow, by our tests, and can be under half the real one."]}, "run_times": {"this_property": ["r²SCAN single point, 69 runs: from 13 s (12 atoms, 256 k-points) to 2.5 min (48 atoms, 64 k-points) on 16 vCPUs (AMD EPYC), summing to 80 min.", "r²SCAN DFPT permittivity and Born charges with their ground state (12 atoms, 108 k-points, 500-point k-mesh for the density and further k-points of its own for the field's response): 1.8 min on 16 vCPUs (AMD EPYC).", "phonopy, phonon spectrum and thermal properties from given force constants (12 atoms): 2 s on 4 vCPUs (AMD EPYC).", "phonopy, phonon density of states from given force constants (12 atoms): 2 s on 4 vCPUs (AMD EPYC).", "phonopy, phonon dispersion from given force constants (12 atoms): 2 s on 4 vCPUs (AMD EPYC).", "Together these used 22 vCPU-hours."]}}